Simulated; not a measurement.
{"formula": "Bi2Se3", "space_group": "R-3c", "property": "relaxed structure and formation energy", "method": {"name": "r²SCAN+rVV10", "program": "dft"}, "notes": ["A learned potential took the relaxation's first steps, and DFT finished it. No distortion of lower symmetry was looked for, except any that an order of spins or orbitals brings, so the crystal may be unstable against one.", "The values with spin–orbit coupling rest on a further run, with no atom moved. All the others leave it out. In our tests on four compounds of Pb, formation energies lay 0.12 eV per atom below measured enthalpies on average without the coupling, and 0.03 below with it.", "The hull is built from a list of measured and predicted phases of these elements, in the same method. Most of those were relaxed by a learned potential and then loosely by DFT, which in a few left the potential's cell as it was.", "Without spin–orbit coupling, which lowers free atoms of Tl, Pb, Bi and Po, the cohesive energy is too high.", "The formation energy is relative to rhombohedral Bi and trigonal Se.", "Its two gaps alone don't show whether spin–orbit coupling has inverted the bands.", "Without spin–orbit coupling, the gap in r²SCAN+rVV10 of a compound of Pb, Bi or Po can be far wider than the real one, as it is in PbTe and Bi₂Te₃.", "With spin–orbit coupling a gap in r²SCAN+rVV10 is usually too narrow, unless the bands are inverted, so it needn't be nearer the real one than the gap without."], "values": {"formation_energy_eV_per_atom": -0.362, "energy_above_hull_meV_per_atom": 76, "cohesive_energy_eV_per_atom": 3.0, "band_gap_eV": 0.83, "gap_is_direct": false, "least_direct_gap_eV": 1.11, "density_g_per_cm3": 7.03, "volume_Å3_per_atom": 30.94, "magnetic_order": "none", "formation_energy_with_spin_orbit_eV_per_atom": -0.251, "band_gap_with_spin_orbit_eV": 0.35, "least_direct_gap_with_spin_orbit_eV": 0.42, "dimensions_of_bonding": 3, "is_polar": false, "nearest_neighbours_Å": {"Bi–Se": 2.92}, "neighbours": {"Bi": "6 Se (3 at 2.92 and 3 at 2.93 Å) [BiSe₆ octahedron, angles 81 to 101°]", "Se": "4 Bi (2 at 2.92 and 2 at 2.93 Å)"}, "shortest_distances_of_other_pairs_Å": {"Bi–Bi": 3.87}, "lowest_mixture_of_other_formulas": [{"formula": "BiSe2", "space_group": "C2/m", "share_of_atoms": 0.514, "formation_energy_eV_per_atom": -0.35, "structure_is_from": "the Materials Project"}, {"formula": "Bi8Se9", "space_group": "R-3m", "share_of_atoms": 0.486, "formation_energy_eV_per_atom": -0.383, "structure_is_from": "the Materials Project"}], "energy_above_that_mixture_meV_per_atom": 4}, "measured": ["Measured on Bi2Se3 (tetradymite, R-3m): band gap 0.27 eV (298 K).", "Measured on Bi2Se3 (tetradymite type, R-3m): band gap 0.28 eV.", "Measured on Bi2Se3 (layered, ambient-pressure phase, R-3m): band gap 0.16 eV (optical).", "Measured on Bi2Se3 (R-3m): cohesive energy 2.62 eV per atom (heats of formation).", "Measured on Bi2Se3 (paraguanajuatite, R-3m): density 7.704 g/cm³ (X-ray density from synthetic cell, X-ray cell).", "Measured on Bi2Se3 (rhombohedral, R-3m): density 7.66 g/cm³ (293 K).", "Measured on Bi2Se3 (R-3m): density 7.51 g/cm³ (298 K).", "Measured on Bi2Se3 (R-3m): formation enthalpy -33.5 kcal/mol (298 K, high-temperature calorimetry).", "Measured on Bi2Se3 (R-3m): formation enthalpy -139.95 kJ/mol.", "Measured on Bi2Se3 (R-3m): volume 28.38 Å³/atom (diffraction)."], "structure": {"cell": {"a": 7.387, "c": 19.641}, "sites": [["Bi", "12c", 0, 0, 0.1515], ["Se", "18e", 0.2985, 0, 0.25]], "relaxed_in": "r²SCAN+rVV10", "before_relaxation": {"source": "a calculated one from the Alexandria database", "space_group": "R-3c", "cell": {"a": 7.516, "c": 19.758}, "sites": [["Bi", "12c", 0, 0, 0.1518], ["Se", "18e", 0.2939, 0, 0.25]]}}, "notes_on_the_results": {"notes": ["Through its 6 Se, Bi shares a face with 1 Bi, edges with 3 Bi, and corners with 9 Bi (Bi–Se–Bi 119 to 133°).", "The crystal lies 76 meV per atom above another structure of this formula, a measured one (COD 9011965) in space group R-3m. That structure has a formation energy of −0.439 eV per atom and 29.1 Å³ per atom, and is listed with 5 atoms in its primitive cell. On its own mesh of k-points, that structure's gap is 0.6 eV in r²SCAN+rVV10 (a full calculation, which looks between those k-points, may find it up to 1 eV narrower, or closed).", "No moments survive from a start with parallel spins.", "The band gap is indirect, from a point near k = (0, 0.01, 0.53) to a point near k = (0.25, 0.25, 0). The least direct gap lies at a point near k = (0.07, 0, 0.6). Here k is in the reciprocal axes of the conventional cell."], "on_the_method": {"known_error": "On compounds with a large volume per atom in our tests, it missed measured formation enthalpies by 0.06 eV per atom and volumes by 1.7% on average. Its competing phases and elements may have used any of our builds. Put on one zero, their energies agreed within 0.13 meV per atom in nine of ten, but about one magnetic run in fifty ended in another state."}}, "run_times": {"relaxation_and_ground_state": ["The learned potential PET-MAD, first guess at the structure, which DFT may not use (10 atoms): 15 s on 4 vCPUs (AMD EPYC).", "r²SCAN+rVV10 single point, 3 runs (10 atoms): from 8 s (50 k-points) to 11 s (3×3×3 k-mesh, spin-polarised) on 4 vCPUs (AMD EPYC), summing to 29 s.", "r²SCAN+rVV10 relaxation (10 atoms, 3×3×3 k-mesh, 4 steps): 11 s on 4 vCPUs (AMD EPYC).", "r²SCAN+rVV10 single point with band energies, 3 runs (10 atoms, 108 k-points): from 11 s (bands at 62 k-points) to 14 s (bands at 63 k-points) on 16 vCPUs, summing to 37 s.", "r²SCAN+rVV10 single point with band energies (10 atoms, 108 k-points, bands at 31 k-points): 17 s on 4 vCPUs (AMD EPYC).", "r²SCAN+rVV10+SOC single point with band energies, 2 runs (10 atoms, 50 k-points): 13 s (bands at 13 k-points) and 13 s (with a search for the band edges over many further k-points) on 16 vCPUs (AMD EPYC).", "Together these used 22 vCPU-minutes."]}}